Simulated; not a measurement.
{"series": "Al0.75Sc0.25N with 3n Zn on cation sites and n anion vacancies, in a cell of 48 formula units, stress-free", "what_changes": "the number n", "about": "These values are gathered from the members' own records, and the series may have further members that aren't given here. A pair of members is compared in the methods that have both. The methods disagree on it if two put it in opposite orders, each by more than any stated margin, and it's otherwise too close to tell if one is within that margin. Signs are counted likewise. A percentage is null where the mean size is within the margin. Agreement between methods doesn't show that they're right.", "quantities": [{"quantity": "the rock salt phase's energy over the wurtzite phase's, in meV per formula unit", "methods_and_checks": ["DFT, from structures that the learned potential PET-MAD proposed. Each semilocal functional has its own relaxations, and any other method is a single point on those of r²SCAN+rVV10. Rock salt's cations are always quasi-random. The nearest checks against measurements follow, for r²SCAN+rVV10. The dopant's share past which rock salt is lower than wurtzite, against where it first appears in films: 33% off on 4 values (mark 25%). This missed our marks. It's 49% against 35 to 40% in AlScN, 37% against 58% in ZnMgO, and 19% against 30% in AlCrN."], "members": [{"member": "n = 0 (Al36Sc12N48)", "r²SCAN+rVV10": 157.7, "r²SCAN": 202.4, "PBEsol": 74.5, "LDA": 53.4, "HSE06": 160.3}, {"member": "n = 1 (Al33Sc12Zn3N47)", "r²SCAN+rVV10": 148.6, "r²SCAN": 194.1, "PBEsol": 73.5, "LDA": 51.9, "HSE06": 159.3}, {"member": "n = 2 (Al30Sc12Zn6N46)", "r²SCAN+rVV10": 109.2, "r²SCAN": 154.1, "PBEsol": 44.9, "LDA": 24.2, "HSE06": 125.0}, {"member": "n = 3 (Al27Sc12Zn9N45)", "r²SCAN+rVV10": 83.2, "r²SCAN": 129.4, "PBEsol": 33.5, "LDA": 12.6, "HSE06": 106.8}], "agreement": {"margin": 2.0, "all methods": {"on_each_member's_sign": {"agree": 4, "disagree": 0}, "on_each_pair's_order": {"agree": 5, "disagree": 0, "too_close_to_tell": 1}}, "r²SCAN against r²SCAN+rVV10": {"on_each_member's_sign": {"agree": 4, "disagree": 0}, "on_each_pair's_order": {"agree": 6, "disagree": 0}, "mean_difference": 45.3, "mean_absolute_difference_as_percent_of_the_mean_size": 36.4, "mean_absolute_difference_in_changes_between_members_as_percent_of_their_mean_size": 1.9}, "PBEsol against r²SCAN+rVV10": {"on_each_member's_sign": {"agree": 4, "disagree": 0}, "on_each_pair's_order": {"agree": 5, "disagree": 0, "too_close_to_tell": 1}, "mean_difference": -68.1, "mean_absolute_difference_as_percent_of_the_mean_size": 54.6, "mean_absolute_difference_in_changes_between_members_as_percent_of_their_mean_size": 42.3}, "LDA against r²SCAN+rVV10": {"on_each_member's_sign": {"agree": 4, "disagree": 0}, "on_each_pair's_order": {"agree": 5, "disagree": 0, "too_close_to_tell": 1}, "mean_difference": -89.1, "mean_absolute_difference_as_percent_of_the_mean_size": 71.5, "mean_absolute_difference_in_changes_between_members_as_percent_of_their_mean_size": 42.9}, "HSE06 against r²SCAN+rVV10": {"on_each_member's_sign": {"agree": 4, "disagree": 0}, "on_each_pair's_order": {"agree": 5, "disagree": 0, "too_close_to_tell": 1}, "mean_difference": 13.2, "mean_absolute_difference_as_percent_of_the_mean_size": 10.6, "mean_absolute_difference_in_changes_between_members_as_percent_of_their_mean_size": 25.9}}}, {"quantity": "the wurtzite phase's gap, in eV", "methods_and_checks": ["DFT, from structures that the learned potential PET-MAD proposed. Each semilocal functional has its own relaxations, and any other method is a single point on those of r²SCAN+rVV10. The gap counts a defect's level. The nearest checks against measurements follow. The HSE06 gap, against AlScN, AlBN, AlYN and ZnMgO films: 12% off on 13 values (mark 10%); the changes are 39% off; 7 of 8 go the right way. This missed our marks."], "members": [{"member": "n = 0 (Al36Sc12N48)", "r²SCAN+rVV10": 3.93, "r²SCAN": 3.97, "PBEsol": 3.43, "LDA": 3.4, "HSE06": 4.81}, {"member": "n = 1 (Al33Sc12Zn3N47)", "r²SCAN+rVV10": 2.03, "r²SCAN": 2.11, "PBEsol": 1.74, "LDA": 1.76, "HSE06": 2.75}, {"member": "n = 2 (Al30Sc12Zn6N46)", "r²SCAN+rVV10": 1.52, "r²SCAN": 1.6, "PBEsol": 1.26, "LDA": 1.25, "HSE06": 2.21}, {"member": "n = 3 (Al27Sc12Zn9N45)", "r²SCAN+rVV10": 1.44, "r²SCAN": 1.53, "PBEsol": 1.3, "LDA": 1.29, "HSE06": 2.22}], "agreement": {"margin": 0.03, "all methods": {"on_each_member's_sign": {"agree": 4, "disagree": 0}, "on_each_pair's_order": {"agree": 5, "disagree": 1}}, "r²SCAN against r²SCAN+rVV10": {"on_each_member's_sign": {"agree": 4, "disagree": 0}, "on_each_pair's_order": {"agree": 6, "disagree": 0}, "mean_difference": 0.0725, "mean_absolute_difference_as_percent_of_the_mean_size": 3.3, "mean_absolute_difference_in_changes_between_members_as_percent_of_their_mean_size": 1.9}, "PBEsol against r²SCAN+rVV10": {"on_each_member's_sign": {"agree": 4, "disagree": 0}, "on_each_pair's_order": {"agree": 5, "disagree": 1}, "mean_difference": -0.297, "mean_absolute_difference_as_percent_of_the_mean_size": 13.3, "mean_absolute_difference_in_changes_between_members_as_percent_of_their_mean_size": 13.9}, "LDA against r²SCAN+rVV10": {"on_each_member's_sign": {"agree": 4, "disagree": 0}, "on_each_pair's_order": {"agree": 5, "disagree": 1}, "mean_difference": -0.305, "mean_absolute_difference_as_percent_of_the_mean_size": 13.7, "mean_absolute_difference_in_changes_between_members_as_percent_of_their_mean_size": 14.3}, "HSE06 against r²SCAN+rVV10": {"on_each_member's_sign": {"agree": 4, "disagree": 0}, "on_each_pair's_order": {"agree": 5, "disagree": 0, "too_close_to_tell": 1}, "mean_difference": 0.767, "mean_absolute_difference_as_percent_of_the_mean_size": 34.4, "mean_absolute_difference_in_changes_between_members_as_percent_of_their_mean_size": 7.9}}}, {"quantity": "the barrier to uniform reversal by the layered hexagonal structure, in meV per formula unit", "methods_and_checks": ["DFT, from structures that the learned potential PET-MAD proposed. Each semilocal functional has its own relaxations, and any other method is a single point on those of r²SCAN+rVV10. A barrier is its top over the starting state, so it leaves out the larger climb from any lower structure on the way. Barriers have no measured values. The nearest checks against measurements follow, for r²SCAN+rVV10. The steepest slope of a uniform reversal's energy against its polarisation, in stress-free cells, against alloy films' coercive fields: 4.0 times as large on 9 values (mark 50%). This missed our marks. In clamped AlScN it's 6 times. Films switch by nuclei and moving walls. That slope's relative changes, against those of coercive fields: the changes are 39% off; 12 of 14 go the right way. This met our marks."], "members": [{"member": "n = 0 (Al36Sc12N48)", "r²SCAN+rVV10": 117.4, "r²SCAN": 126.8, "PBEsol": 85.4, "LDA": 79.8, "HSE06": 115.3}, {"member": "n = 1 (Al33Sc12Zn3N47)", "r²SCAN+rVV10": 121.3, "r²SCAN": 130.8, "PBEsol": 90.8, "LDA": 85.3, "HSE06": 121.3}, {"member": "n = 2 (Al30Sc12Zn6N46)", "r²SCAN+rVV10": 80.4, "r²SCAN": 89.7, "PBEsol": 55.7, "LDA": 50.6, "HSE06": 82.9}, {"member": "n = 3 (Al27Sc12Zn9N45)", "r²SCAN+rVV10": 62.2, "r²SCAN": 72.5, "PBEsol": 45.7, "LDA": 40.3, "HSE06": 67.9}], "agreement": {"margin": 2.0, "all methods": {"on_each_member's_sign": {"agree": 4, "disagree": 0}, "on_each_pair's_order": {"agree": 6, "disagree": 0}}, "r²SCAN against r²SCAN+rVV10": {"on_each_member's_sign": {"agree": 4, "disagree": 0}, "on_each_pair's_order": {"agree": 6, "disagree": 0}, "mean_difference": 9.62, "mean_absolute_difference_as_percent_of_the_mean_size": 10.1, "mean_absolute_difference_in_changes_between_members_as_percent_of_their_mean_size": 1.4}, "PBEsol against r²SCAN+rVV10": {"on_each_member's_sign": {"agree": 4, "disagree": 0}, "on_each_pair's_order": {"agree": 6, "disagree": 0}, "mean_difference": -25.9, "mean_absolute_difference_as_percent_of_the_mean_size": 27.2, "mean_absolute_difference_in_changes_between_members_as_percent_of_their_mean_size": 24.4}, "LDA against r²SCAN+rVV10": {"on_each_member's_sign": {"agree": 4, "disagree": 0}, "on_each_pair's_order": {"agree": 6, "disagree": 0}, "mean_difference": -31.3, "mean_absolute_difference_as_percent_of_the_mean_size": 32.9, "mean_absolute_difference_in_changes_between_members_as_percent_of_their_mean_size": 24.9}, "HSE06 against r²SCAN+rVV10": {"on_each_member's_sign": {"agree": 4, "disagree": 0}, "on_each_pair's_order": {"agree": 6, "disagree": 0}, "mean_difference": 1.52, "mean_absolute_difference_as_percent_of_the_mean_size": 2.7, "mean_absolute_difference_in_changes_between_members_as_percent_of_their_mean_size": 12.1}}}, {"quantity": "the barrier on the lowest free path found, in meV per formula unit", "methods_and_checks": ["DFT, from structures that the learned potential PET-MAD proposed. Each semilocal functional has its own relaxations, and any other method is a single point on those of r²SCAN+rVV10. A barrier is its top over the starting state, so it leaves out the larger climb from any lower structure on the way. On a free path the rows of atoms needn't reverse in step, so its barrier depends on the cell's size. The main method is r²SCAN+rVV10. The other methods have only the saddle that is highest in the main one. Barriers have no measured values. The nearest checks against measurements follow, for r²SCAN+rVV10. The steepest slope of a uniform reversal's energy against its polarisation, in stress-free cells, against alloy films' coercive fields: 4.0 times as large on 9 values (mark 50%). This missed our marks. In clamped AlScN it's 6 times. Films switch by nuclei and moving walls. That slope's relative changes, against those of coercive fields: the changes are 39% off; 12 of 14 go the right way. This met our marks."], "members": [{"member": "n = 0 (Al36Sc12N48)", "r²SCAN+rVV10": 75.2, "r²SCAN": 73.2, "PBEsol": 71.4, "LDA": 73.4, "HSE06": 72.3}, {"member": "n = 1 (Al33Sc12Zn3N47)", "r²SCAN+rVV10": 73.4, "r²SCAN": 72.9, "PBEsol": 67.0, "LDA": 67.6, "HSE06": 71.9}, {"member": "n = 2 (Al30Sc12Zn6N46)", "r²SCAN+rVV10": 55.0, "r²SCAN": 53.5, "PBEsol": 51.2, "LDA": 52.1, "HSE06": 52.8}, {"member": "n = 3 (Al27Sc12Zn9N45)", "r²SCAN+rVV10": 45.6, "r²SCAN": 45.6, "PBEsol": 42.1, "LDA": 42.5, "HSE06": 46.0}], "agreement": {"margin": 2.0, "all methods": {"on_each_member's_sign": {"agree": 4, "disagree": 0}, "on_each_pair's_order": {"agree": 5, "disagree": 0, "too_close_to_tell": 1}}, "r²SCAN against r²SCAN+rVV10": {"on_each_member's_sign": {"agree": 4, "disagree": 0}, "on_each_pair's_order": {"agree": 5, "disagree": 0, "too_close_to_tell": 1}, "mean_difference": -1.0, "mean_absolute_difference_as_percent_of_the_mean_size": 1.6, "mean_absolute_difference_in_changes_between_members_as_percent_of_their_mean_size": 6.5}, "PBEsol against r²SCAN+rVV10": {"on_each_member's_sign": {"agree": 4, "disagree": 0}, "on_each_pair's_order": {"agree": 5, "disagree": 0, "too_close_to_tell": 1}, "mean_difference": -4.38, "mean_absolute_difference_as_percent_of_the_mean_size": 7.0, "mean_absolute_difference_in_changes_between_members_as_percent_of_their_mean_size": 8.1}, "LDA against r²SCAN+rVV10": {"on_each_member's_sign": {"agree": 4, "disagree": 0}, "on_each_pair's_order": {"agree": 5, "disagree": 0, "too_close_to_tell": 1}, "mean_difference": -3.4, "mean_absolute_difference_as_percent_of_the_mean_size": 5.5, "mean_absolute_difference_in_changes_between_members_as_percent_of_their_mean_size": 11.4}, "HSE06 against r²SCAN+rVV10": {"on_each_member's_sign": {"agree": 4, "disagree": 0}, "on_each_pair's_order": {"agree": 5, "disagree": 0, "too_close_to_tell": 1}, "mean_difference": -1.55, "mean_absolute_difference_as_percent_of_the_mean_size": 2.8, "mean_absolute_difference_in_changes_between_members_as_percent_of_their_mean_size": 9.9}}}, {"quantity": "the polarisation that reverses by the layered hexagonal structure, in μC/cm²", "methods_and_checks": ["DFT, from structures that the learned potential PET-MAD proposed. Each semilocal functional has its own relaxations, and any other method is a single point on those of r²SCAN+rVV10. The nearest checks against measurements follow, for r²SCAN+rVV10. The polarisation, against the remanent one of AlScN, AlBN, AlYN, AlGdN, GaScN and ZnMgO films: 7% off on 15 values (mark 10%); the changes are 37% off; 6 of 6 go the right way. This met our marks."], "members": [{"member": "n = 0 (Al36Sc12N48)", "r²SCAN+rVV10": 116.9, "r²SCAN": 117.3, "PBEsol": 115.6, "LDA": 116.6}, {"member": "n = 1 (Al33Sc12Zn3N47)", "r²SCAN+rVV10": 114.0, "r²SCAN": 114.3, "PBEsol": 113.0, "LDA": 114.1}, {"member": "n = 2 (Al30Sc12Zn6N46)", "r²SCAN+rVV10": 101.5, "r²SCAN": 102.3, "PBEsol": 100.4, "LDA": 100.8}, {"member": "n = 3 (Al27Sc12Zn9N45)", "r²SCAN+rVV10": 98.9, "r²SCAN": 99.4, "PBEsol": 98.2, "LDA": 98.8}], "agreement": {"margin": 0.3, "all methods": {"on_each_member's_sign": {"agree": 4, "disagree": 0}, "on_each_pair's_order": {"agree": 6, "disagree": 0}}, "r²SCAN against r²SCAN+rVV10": {"on_each_member's_sign": {"agree": 4, "disagree": 0}, "on_each_pair's_order": {"agree": 6, "disagree": 0}, "mean_difference": 0.5, "mean_absolute_difference_as_percent_of_the_mean_size": 0.5, "mean_absolute_difference_in_changes_between_members_as_percent_of_their_mean_size": 2.4}, "PBEsol against r²SCAN+rVV10": {"on_each_member's_sign": {"agree": 4, "disagree": 0}, "on_each_pair's_order": {"agree": 6, "disagree": 0}, "mean_difference": -1.03, "mean_absolute_difference_as_percent_of_the_mean_size": 1.0, "mean_absolute_difference_in_changes_between_members_as_percent_of_their_mean_size": 2.9}, "LDA against r²SCAN+rVV10": {"on_each_member's_sign": {"agree": 4, "disagree": 0}, "on_each_pair's_order": {"agree": 6, "disagree": 0}, "mean_difference": -0.25, "mean_absolute_difference_as_percent_of_the_mean_size": 0.3, "mean_absolute_difference_in_changes_between_members_as_percent_of_their_mean_size": 3.9}}}]}